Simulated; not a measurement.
{"formula": "Sc4Bi2AsP", "space_group": "P2/m", "property": "relaxed structure and formation energy", "method": {"name": "r²SCAN", "program": "dft", "known_error": "On compounds other than oxides and halides in our tests, it missed measured formation enthalpies by 0.06 eV per atom and volumes by 1.6% on average. Its competing phases and elements may have used any of our builds. Put on one zero, their energies agreed within 0.13 meV per atom in nine of ten, but about one magnetic run in fifty ended in another state."}, "notes": ["A learned potential took the relaxation's first steps, and DFT finished it. No distortion of lower symmetry was looked for, except any that an order of spins or orbitals brings, so the crystal may be unstable against one.", "The values with spin–orbit coupling rest on a further run, with no atom moved. All the others leave it out.", "The hull is built from a list of measured and predicted phases of these elements, in the same method. Most of those were relaxed by a learned potential and then loosely by DFT, which in a few left the potential's cell as it was.", "In our tests the cohesive energies of 22 transition metals missed by 0.4 eV per atom on average, and a compound carries its elements' errors in proportion.", "Without spin–orbit coupling, which lowers free atoms of Tl, Pb, Bi and Po, the cohesive energy is too high.", "The states at the Fermi level are averaged over about 0.1 eV.", "A label such as Sc1 counts that element's sites, in the structure's order.", "Our list of phases has no other structure of this formula, so none was compared."], "values": {"formation_energy_eV_per_atom": -1.206, "energy_above_hull_meV_per_atom": 41, "cohesive_energy_eV_per_atom": 4.57, "band_gap_eV": 0.0, "states_at_fermi_level_per_eV_per_atom": 0.22, "unenhanced_sommerfeld_coefficient_mJ_per_K2_per_mol_of_atoms": 0.51, "density_g_per_cm3": 6.33, "volume_Å3_per_atom": 23.09, "magnetic_order": "none", "formation_energy_with_spin_orbit_eV_per_atom": -1.201, "band_gap_with_spin_orbit_eV": 0.0, "states_at_fermi_level_with_spin_orbit_per_eV_per_atom": 0.24, "dimensions_of_bonding": 3, "is_polar": false, "nearest_neighbours_Å": {"Sc–P": 2.7, "Sc–As": 2.74, "Sc–Bi": 2.97}, "neighbours": {"Sc1": "1 P at 2.70 Å, 2 As at 2.74 Å and 3 Bi (2 at 2.97 and 1 at 3.00 Å)", "Sc2": "2 P at 2.71 Å, 1 As at 2.75 Å, 3 Bi (1 at 2.97 and 2 at 3.00 Å) and 3 Sc (1 at 3.68 and 2 at 3.72 Å)", "Bi1": "6 Sc at 3.00 Å [octahedron, angles 83 to 97°]", "Bi2": "6 Sc at 2.97 Å [octahedron, angles 83 to 97°]", "As": "6 Sc (4 at 2.74 and 2 at 2.75 Å) [AsSc₆ octahedron, angles 85 to 95°]", "P": "6 Sc (2 at 2.70 and 4 at 2.71 Å) [PSc₆ octahedron, angles 86 to 94°]"}, "shortest_distances_of_other_pairs_Å": {"Bi–Bi": 3.98}, "lowest_mixture_of_other_formulas": [{"formula": "ScBi", "space_group": "P6_3/mmc", "share_of_atoms": 0.5, "formation_energy_eV_per_atom": -0.85, "structure_is_from": "our own calculations"}, {"formula": "ScAs", "space_group": "Fm-3m", "share_of_atoms": 0.25, "formation_energy_eV_per_atom": -1.593, "structure_is_from": "the Materials Project"}, {"formula": "ScP", "space_group": "Fm-3m", "share_of_atoms": 0.25, "formation_energy_eV_per_atom": -1.693, "structure_is_from": "the Materials Project"}], "energy_above_that_mixture_meV_per_atom": 41}, "structure": {"cell": {"a": 6.892, "b": 3.975, "c": 7.122, "beta": 108.81}, "sites": [["Sc", "2m", 0.244, 0, 0.7188], ["Sc", "2n", 0.2654, 0.5, 0.2836], ["Bi", "1a", 0, 0, 0], ["Bi", "1e", 0.5, 0.5, 0], ["As", "1f", 0, 0.5, 0.5], ["P", "1g", 0.5, 0, 0.5]], "relaxed_in": "r²SCAN", "before_relaxation": {"source": "a calculated one from the Alexandria database", "space_group": "P2/m", "cell": {"a": 6.875, "b": 3.954, "c": 7.204, "beta": 108.43}, "sites": [["Sc", "2m", 0.2437, 0, 0.715], ["Sc", "2n", 0.2682, 0.5, 0.2883], ["Bi", "1a", 0, 0, 0], ["Bi", "1e", 0.5, 0.5, 0], ["As", "1f", 0, 0.5, 0.5], ["P", "1g", 0.5, 0, 0.5]]}}, "notes_on_the_results": {"notes": ["Through its 2 As and 1 P, Sc1 shares edges with 3 Sc, and corners with 9 Sc (Sc–P/As–Sc 93 to 180°). Through its 1 As and 2 P, Sc2 shares edges with 3 Sc, and corners with 9 Sc (Sc–P/As–Sc 93 to 180°). That count leaves out Bi.", "The formation energy is relative to hcp Sc (ferromagnetic in r²SCAN, unlike the real metal; the moments lower that metal by about 40 meV per Sc atom), rhombohedral Bi, black As (not its usual form) and black P (measured enthalpies usually start from red P or else from white P, which lies higher).", "No lower state came from starting with parallel spins.", "Its electrons could fill whole bands, but these overlap the next by at least 1.40 eV."]}, "run_times": {"relaxation_and_ground_state": ["The learned potential PET-MAD, first guess at the structure, which DFT may not use (8 atoms): 13 s on 4 vCPUs (AMD EPYC).", "r²SCAN single point, 4 runs (8 atoms): from 10 s (168 k-points, light settings) to 17 s (168 k-points, spin-polarised, light settings) on 4 vCPUs (AMD EPYC), summing to 54 s.", "r²SCAN single point (8 atoms, 480 k-points): 10 s on 16 vCPUs (AMD EPYC).", "r²SCAN relaxation (8 atoms, 240 k-points, 5 steps): 11 s on 16 vCPUs (AMD EPYC).", "r²SCAN single point with band energies (8 atoms, 240 k-points, bands at 356 k-points): 13 s on 16 vCPUs (AMD EPYC).", "r²SCAN single point with density of states (8 atoms, 96 k-points, 768-point k-mesh for the density of states): 8 s on 16 vCPUs (AMD EPYC).", "r²SCAN+SOC single point with density of states (8 atoms, 96 k-points, 768-point k-mesh for the density of states): 26 s on 16 vCPUs (AMD EPYC).", "Together these used 23 vCPU-minutes."]}}